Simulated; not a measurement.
{"formula": "RuS2", "space_group": "Pa-3", "property": "the gap and the moments in a hybrid functional", "method": {"name": "a hybrid functional, starting from the crystal as relaxed in r²SCAN", "program": "dft", "settings": {"hybrid": "r2SCAN0"}, "run_in": "r²SCAN0", "as_run": ["The DFT code calculated the crystal as relaxed in r²SCAN, with no atom moved, in r²SCAN0, which has 25% exact exchange at every range, with the rest of exchange and correlation from r²SCAN."], "in_general": "Bands and any moments are made self-consistent in the hybrid from the ground state's magnetic order, with atoms held and without spin–orbit coupling. The less a crystal screens, the more exact exchange it needs. In our tests against 125 nonmagnetic solids' measured gaps, HSE06 was mostly nearer where PBE0 gave under 5 eV, which averaged 0.5 too wide. PBE0 was nearer above. Beyond 6.5 eV both fell short. The DFT code gives the levels and the moments, and our own scripts find the band edges among them."}, "notes": ["The DFT code calculated the crystal as relaxed in r²SCAN, with no atom moved, in r²SCAN0, which has 25% exact exchange at every range, with the rest of exchange and correlation from r²SCAN."], "values": {"band_gap_by_r²SCAN0_in_eV": 2.6}, "structure": {"cell": {"a": 5.632}, "sites": [["Ru", "4a", 0, 0, 0], ["S", "8c", 0.3878, 0.3878, 0.3878]], "relaxed_in": "r²SCAN", "starting_structure": "a measured one from the Crystallography Open Database"}, "notes_on_the_results": {"notes": ["Band gap (r²SCAN0): 2.60 eV, indirect, from a point near k = (0.45, 0, 0) to Γ. The least direct gap is 2.95 eV, at Γ. r²SCAN's own gap is 0.87 eV, and its least direct gap is 1.14 eV. Here k is in the reciprocal axes of the conventional cell."]}, "run_times": {"this_calculation": ["r²SCAN0 single point (12 atoms, 5×5×5 k-mesh): 20 s on 16 vCPUs (Intel Xeon).", "r²SCAN0 single point with band energies (12 atoms, 5×5×5 k-mesh, bands at 5 k-points): 80 s on 16 vCPUs (Intel Xeon).", "Together these used 27 vCPU-minutes."]}}